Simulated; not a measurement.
{"formula": "Th(SO4)(OH)2", "space_group": "Pnma", "property": "elastic stiffness", "method": {"name": "r²SCAN, from the stresses under strains of about 1% with the atoms relaxed, at 0 K", "program": "dft", "known_error": "In our tests of r²SCAN on semiconductors and insulators without moments, the bulk modulus was typically 6% from the measured one (167 crystals), and the shear modulus 4%, mostly too high (57)."}, "notes": ["The constants are the independent ones, in Voigt's notation, with x along a and y in the plane of a and b.", "The first three moduli are a polycrystal's, as Hill's means of Reuss's and Voigt's bounds, and they give the sound speeds and the Debye temperature. The hydrostatic bulk modulus is a single crystal's, in the limit of zero pressure. The minimum conductivity is Cahill's estimate of what vibrations alone would carry in the same solid fully disordered, at high temperature, and isn't the crystal's.", "An elastically stable crystal can still have unstable vibrations.", "The values leave out spin–orbit coupling.", "The remaining notes are on the crystal's structure and ground state.", "The gap in r²SCAN is typically 20 to 30% too narrow, by our tests."], "values": {"bulk_modulus_GPa": 53.0, "shear_modulus_GPa": 27.9, "young_modulus_GPa": 71.2, "poisson_ratio": 0.28, "elastically_stable": true, "elastic_constants_GPa": {"C11": 70.4, "C12": 43.7, "C13": 24.7, "C22": 118, "C23": 53.8, "C33": 77.9, "C44": 41.7, "C55": 36.0, "C66": 21.1}, "density_g_per_cm3": 4.75, "hydrostatic_bulk_modulus_GPa": 49.3, "bulk_modulus_bounds_GPa": [49.3, 56.8], "shear_modulus_bounds_GPa": [26.4, 29.4], "universal_anisotropy_index": 0.72, "bulk_over_shear_modulus": 1.9, "young_moduli_along_x_y_z_GPa": [53.8, 69.6, 53.0], "linear_compressibilities_along_x_y_z_per_TPa": [10.8, 0.27, 9.23], "longitudinal_sound_speed_km_per_s": 4.36, "transverse_sound_speed_km_per_s": 2.42, "mean_sound_speed_km_per_s": 2.7, "debye_temperature_K": 345, "minimum_lattice_thermal_conductivity_W_per_m_K": 0.94}, "structure": {"cell": {"a": 11.752, "b": 6.065, "c": 7.11}, "sites": [["Th", "4c", 0.0633, 0.25, 0.1484], ["H", "8d", 0.1603, -0.0178, 0.8338], ["S", "4c", 0.3609, 0.25, 0.948], ["O", "4c", 0.272, 0.25, 0.0956], ["O", "4c", 0.4735, 0.25, 0.0375], ["O", "8d", 0.0881, 0.5023, 0.8979], ["O", "8d", 0.1539, 0.5516, 0.3297]], "relaxed_in": "r²SCAN", "starting_structure": "a measured one from the Crystallography Open Database"}, "ground_state": {"method": "r²SCAN", "program": "dft", "energy_above_hull_meV_per_atom": 0, "magnetic_order": "none"}, "run_times": {"this_property": ["r²SCAN relaxation in a fixed cell for the elastic constants, 7 runs (40 atoms, 36 k-points): from 21 s (7 steps) to 60 s (6 steps) on 16 vCPUs, summing to 4.5 min."]}}